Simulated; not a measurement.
{"formula": "Y2O3", "space_group": "Ia-3", "property": "point defect", "of": {"defect": "O vacancy"}, "method": {"name": "DD-RSH-CAM supercell at one k-point, with the atoms relaxed from where r²SCAN left them after a search in PBEsol, and corrected for its size, with r²SCAN's changes of energy in a larger supercell of 160 atoms", "program": "VASP 6.6.1, with our DFT code for the band gap and the permittivities, and pydefect 0.10.1 for the correction", "known_error": "Seven anion vacancies' levels were 0.2 eV from measured ones on average; those tests had no larger supercell and no relaxation in the hybrid."}, "notes": ["A charge more negative than −2 would be unusual for this defect, and isn't counted.", "The remaining notes are on the crystal's structure and ground state.", "The gap in r²SCAN is typically 20 to 30% too narrow, by our tests."], "caution": "Some of these results are doubtful; see the notes after them.", "structure": {"cell": {"a": 10.61}, "sites": [["Y", "8a", 0, 0, 0], ["Y", "24d", 0.2826, 0, 0.25], ["O", "48e", 0.0983, 0.1408, 0.6299]], "relaxed_in": "r²SCAN", "starting_structure": "a measured one from the Crystallography Open Database"}, "values": {"host_band_gap_eV": 7.05, "stable_charges": null, "transition_levels": [{"charges": "+2/+1", "above_valence_band_eV": 4.03, "below_conduction_band_eV": 3.02}, {"charges": "+1/0", "above_valence_band_eV": 5.22, "below_conduction_band_eV": 1.84}, {"charges": "0/-1", "above_valence_band_eV": 6.44, "below_conduction_band_eV": 0.62}], "capture_of_a_carrier": {"charge_before": 1, "captures": "hole", "zero_phonon_line_eV": 4.03, "relaxation_energy_eV": null, "mean_phonon_energy_meV": null, "huang_rhys_factor": null, "classical_barrier_to_nonradiative_capture_eV": null, "emission_peak_if_radiative_eV": null, "emission_width_at_300_K_eV": null}}, "ground_state": {"method": "r²SCAN", "program": "our DFT code", "energy_above_hull_meV_per_atom": 0, "magnetic_order": "none"}, "notes_on_the_results": {"notes": ["Charges from +2 to −4 were calculated, in a supercell of 80 atoms whose images lie 10.6 Å apart. There, at one mean-value k-point, away from Γ, VASP relaxed 15 defect structures with PBEsol, and then, with r²SCAN, the best at each charge that the defect held. A relaxation stops, often at its first step in the second functional, once it is predicted to gain under 4 meV more in the first or 8 meV in the second, and that gain is counted. One that runs out of steps may have up to 50 meV left. The size correction (after Kumagai and Oba) uses a static permittivity of 12.8.", "VASP then relaxed the perfect cell and seven of the defect's structures in DD-RSH-CAM, on the same lattice. The perfect cell's atoms moved by up to 0.02 Å, which gained 0.07 eV, and the defect's structures were given the same moves beforehand. The valence-band top is the perfect cell's highest level, moved by r²SCAN's step from its k-point to the true top, and the gap of 7.1 eV is DD-RSH-CAM's by our DFT code. DD-RSH-CAM's share of exact exchange falls from 100% at short range to 27% at long range, which is the inverse of the crystal's electronic permittivity, and is half way between at 0.3 Å.", "With r²SCAN, VASP also relaxed the states that are stable or nearly so in a larger supercell, of 160 atoms whose images lie 15.0 Å apart, and corrected them likewise. That changed their energies by +0.03 eV at +2, 0.00 eV at +1, 0.00 eV at 0, +0.01 eV at −1 and +0.19 eV at −2. DD-RSH-CAM wasn't run in that cell, and its energies at those charges are given the same changes.", "Not every state passed its checks in the larger supercell: at a charge of −3, a carrier that was held in the first cell didn't stay localised there. So that cell gives no settled energy at a charge of −3. Any figure for that charge is only rough, and takes its change from the nearest states that passed, as +0.19 eV at −3. That leaves the list of stable charges and the level (−1/−3) unsettled.", "As the Fermi level rises through the gap, the defect's charge seems to go from +2 to +1, then 0, then −1, then −3. (+2/+1) lies 4.03 eV above the valence-band top and 3.02 eV below the conduction-band bottom. (+1/0) lies 5.22 eV above the valence-band top and 1.84 eV below the conduction-band bottom. (0/−1) lies 6.44 eV above the valence-band top and 0.62 eV below the conduction-band bottom. (−1/−3) isn't settled, and came out 6.83 eV above the valence-band top and 0.23 eV below the conduction-band bottom. It takes more than one electron at once, but there the charge −2 lies 0.02 eV higher, so near that a negative U isn't shown.", "Counting from the valence-band top, the study from r²SCAN's energies, in HSE06's gap of 5.7 eV, has (+2/+1) at 2.97 eV; (+1/0) at 4.19 eV; (0/−1) at 5.29 eV. That puts (+2/+1) 2.68 eV, (+1/0) 1.46 eV and (0/−1) 0.36 eV below HSE06's conduction-band bottom.", "At a charge of +2, its 4 nearest Y (at first 2.26 to 2.31 Å away) move about 0.25 Å outwards. At a charge of +1, with one unpaired electron and 74% of the atoms' spin on four Y, its 4 nearest Y (at first 2.26 to 2.31 Å away) move about 0.15 Å outwards. At a charge of 0, its 4 nearest Y (at first 2.26 to 2.31 Å away) move about 0.05 Å outwards. At a charge of −1, with one unpaired electron and 40% of the atoms' spin on two Y, its 4 nearest Y (at first 2.26 to 2.31 Å away) move about 0.05 Å outwards. At a charge of −3, with one unpaired electron, its 4 nearest Y (at first 2.26 to 2.31 Å away) move by up to 0.3 Å outwards.", "The defect's own relaxation in DD-RSH-CAM gained 0.02 eV at +2, 0.06 eV at +1, 0.02 eV at 0, 0.02 eV at −1, 0.03 eV at −2, 0.04 eV at −3 and 0.11 eV at −4.", "At a charge of +1 the defect can capture a hole from the valence-band top, which frees 4.03 eV. The energy that the atoms then give to phonons is too sensitive to the small forces that were left on the initial structure, so it isn't given, and nor is what follows from it. Any error in DD-RSH-CAM's gap passes into these energies. This hybrid's light wasn't checked against measurement.", "That near the conduction-band bottom, and at so high a charge, (−1/−3) may not lie in the gap at all, given the error of the correction for the cell's size. At a charge of −3 the defect has more electrons than its kind usually holds. The extra electrons may be trapped on the host's atoms beside it, and no run shows whether they would be lower if trapped far away.", "In the study in r²SCAN, the last electron at a charge of −1 is bound hardly more deeply, if at all, than one that traps itself in the perfect crystal, which gains perhaps 0.41 eV with its self-interaction avoided. So it may belong or pass to the host, and that charge may not be stable. In our tests on nine oxides of Zn, Cd or main-group metals, DD-RSH-CAM's gap was always wider than the measured one, by 0.7 eV on average. So this gap may be too wide, and levels may lie nearer one edge or both than is given.", "The remaining notes are on the crystal's structure and ground state.", "Only estimates put some other structures of this formula higher, so one may still be lower. They rest partly on a stored DFT result in ABINIT's r²SCAN, shifted by a fit to the scale of our DFT code's r²SCAN, and partly on structures that a learned potential relaxed, and DFT didn't."]}, "run_times": {"this_property": ["Our DFT code, r²SCAN DFPT permittivity and Born charges with their ground state (40 atoms, 3×3×3 k-mesh, further k-points of its own for the field's response): 73 s on 4 vCPUs (AMD EPYC 9R45).", "Our DFT code, RPA@r²SCAN dielectric matrix at one q-point with its ground state (40 atoms, 1 k-point, 2,492 empty bands, 100 eV screening cutoff): 53 s on 16 vCPUs (AMD EPYC).", "Our DFT code, DD-RSH-CAM single point (40 atoms, 2×2×2 k-mesh): 71 s on 16 vCPUs (AMD EPYC).", "Our DFT code, DD-RSH-CAM's screened stand-in single point with band energies (40 atoms, 2×2×2 k-mesh, bands at 2 k-points): 2.0 min on 16 vCPUs (AMD EPYC).", "Our DFT code, r²SCAN single point (40 atoms, 3×3×3 k-mesh): 11 s on 4 vCPUs (Intel Xeon 6975P-C).", "Our DFT code, HSE06 single point with band energies (40 atoms, 2×2×2 k-mesh, bands at 2 k-points): 1.7 min on 16 vCPUs (AMD EPYC).", "Our DFT code, r²SCAN single point with band energies (40 atoms, 32 k-points, bands at 4 k-points): 79 s on 4 vCPUs (AMD EPYC 7R43).", "Our DFT code, r²SCAN DFPT Γ-point phonons, permittivity and Born charges with their ground state (40 atoms, 3×3×3 k-mesh, further k-points of its own for the field's response): 6 s on one H100 GPU.", "pydefect, finite-size charge corrections, 32 runs: 2 to 3 s each on 4 vCPUs, summing to 65 s.", "Its runs, timed or not, include those on the perfect crystal, and the semilocal search for the defect's structures."]}}